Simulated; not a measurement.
{"formula": "Sr2MnPd3As4", "space_group": "P-4m2", "property": "orbital make-up of the electronic states", "method": {"name": "r²SCAN, with Löwdin's projections of the states", "program": "our DFT code", "known_error": "In our tests on 61 crystals, our DFT code and VASP agreed within 0.05 eV on a centre and 1 point on a share nine times in ten, but another choice of orbitals often changes a share by 10 to 60% of itself, and typically moves a centre by 0.1 eV, or by 0.3 for an early metal's d and 0.7 for a metal's p."}, "notes": ["Our DFT code projects the states on free atoms' orbitals, made orthogonal by Löwdin's method, and our own script averages over energy, so counts and shares are approximate.", "A shell's centre is the mean energy of the middle 80% of its filled states, over all its element's atoms, and its marks are the means around their 10% and 90% points. Its count includes its share of the bonds, so a formally empty shell has one too.", "Energies are from the Fermi level, and states are counted down to −12 eV, or −17 for As 4s and As 4p. A shell may have gaps between its marks, so its centre is a mean and needn't be a level. Weight in a distant band can pull a mark far out, and the centre too.", "Densities of states are of both spins, and are converged to about 5%, except beside narrow peaks and in dips. Those at the Fermi level are averaged over about 0.1 eV, so beside a steep edge they take in its tail.", "The rest of the states lies in shells that aren't named, such as most elements' outer s, or in no orbital, as between the atoms. Most metals' empty p shells aren't projected on, so their neighbours' counts and shares take in part of that weight.", "The empty d shell of Sr is projected on for the shares, and not for the counts.", "The d shell of Sr is wide enough to take in part of the neighbours' states, so its weight at the Fermi level can be too high.", "The remaining notes are on the crystal's structure and ground state.", "r²SCAN can give a metal moments that are too large, or that the real one lacks, and can choose the wrong order."], "structure": {"cell": {"a": 4.406, "c": 10.39}, "sites": [["Sr", "2g", 0, 0.5, 0.257], ["Mn", "1a", 0, 0, 0], ["Pd", "1b", 0.5, 0.5, 0], ["Pd", "2g", 0, 0.5, 0.6188], ["As", "1c", 0.5, 0.5, 0.5], ["As", "1d", 0, 0, 0.5], ["As", "2g", 0, 0.5, 0.8651]], "relaxed_in": "r²SCAN", "starting_structure": "a calculated one from the Alexandria database"}, "values": {"filled_shells": {"Mn 3d": {"electrons_per_atom": 5.5, "centre_eV": -3.37, "lower_mark_eV": -4.6, "upper_mark_eV": -1.4}, "Pd 4d": {"electrons_per_atom": 9.3, "centre_eV": -3.38, "lower_mark_eV": -5.2, "upper_mark_eV": -1.5}, "As 4s": {"electrons_per_atom": 1.7, "centre_eV": -11.24, "lower_mark_eV": -12.5, "upper_mark_eV": -5.3}, "As 4p": {"electrons_per_atom": 4.0, "centre_eV": -3.44, "lower_mark_eV": -5.7, "upper_mark_eV": -0.7}}, "states_at_the_fermi_level_per_eV_per_atom": 0.31, "mean_states_per_eV_per_atom_in_ranges_from_the_fermi_level": {"−1.5 to 0 eV": 0.55, "−0.3 to 0 eV": 0.39, "0 to 0.3 eV": 0.26, "0 to 1.5 eV": 0.33}, "shares_at_the_fermi_level_percent": {"As 4p": 45, "Pd 4d": 27, "Sr 4d": 11, "Mn 3d": 9, "As 4s": 3, "the rest": 6}, "states_at_the_fermi_level_per_eV_per_atom_of_its_element": {"Sr 4d": 0.16, "Mn 3d": 0.28, "Pd 4d": 0.27, "As 4s": 0.023, "As 4p": 0.35}}, "ground_state": {"method": "r²SCAN", "program": "our DFT code", "energy_above_hull_meV_per_atom": 20, "magnetic_order": "antiferromagnetic"}, "notes_on_the_results": {"notes": ["Within 1.5 eV of the Fermi level the density of states, per eV and atom and averaged over about 0.1 eV, is highest (0.70) at −1.20 eV. Within 1.5 eV of the Fermi level it is lowest (0.25) at +0.15 eV."]}, "run_times": {"this_property": ["Our DFT code, r²SCAN single point with density of states, 2 runs (20 atoms, 192 k-points, 900-point k-mesh for the density of states, spin-polarised): 2.7 to 2.8 min each on 16 vCPUs (AMD EPYC).", "Of these, the runs added for the analysis of the shells (methods run: r²SCAN) used 45 vCPU-minutes.", "Of these, the runs added for the analysis of the Fermi level (methods run: r²SCAN) used 43 vCPU-minutes.", "A calculation may also rest on runs that weren't added for it."]}}